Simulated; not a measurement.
{"series": "insertion in a surface bond, as the face changes (reaction: SiH₂(g) + H* → SiH₃*; crystal: GaN; cover of the other sites: H)", "what_changes": "the face", "about": "These values are gathered from the members' own records, and the series may have further members that aren't given here. A pair of members is compared in the methods that have both. The methods disagree on it if two put it in opposite orders, each by more than any stated margin, and it's otherwise too close to tell if one is within that margin. Signs are counted likewise. A percentage is null where the mean size is within the margin. Agreement between methods doesn't show that they're right.", "quantities": [{"quantity": "the barrier from the lowest earlier minimum on the surface to the saddle, in eV", "methods_and_checks": ["Plane-wave PAW DFT on slabs in the DFT code, with no zero-point terms. A learned potential proposed the structures, r²SCAN+rVV10 converged them, and any other method is a single point on those. This sort of step hasn't been checked against measurements. Where 17 of our saddles' energies from the gas were set against experiments, mostly for small molecules on silicon and metals, r²SCAN+rVV10 was off by 0.38 eV on average (70% of their mean size), and too low in 16. On the same structures the error was 0.30 eV (55%) in rev-vdW-DF2, 0.28 eV (51%) in RPBE. RPBE has no dispersion term, so can put a state that dispersion binds, as it does a large adsorbed molecule, far too high. The methods' agreement is therefore also counted without it."], "members": [{"member": "(000-1), at a surface N atom, with one top atom in four uncovered", "note": "Its own record lists a doubt.", "r²SCAN+rVV10": 2.93, "HSE06-D3(BJ)": 3.14, "rev-vdW-DF2": 2.79, "RPBE": 2.74, "ωB97M-V": 3.23}, {"member": "(0001), at a surface Ga atom, with one top atom in four uncovered", "note": "Its own record lists a doubt.", "r²SCAN+rVV10": 0.43, "HSE06-D3(BJ)": 0.46, "rev-vdW-DF2": 0.48, "RPBE": 0.49, "ωB97M-V": 0.46}], "agreement": {"margin": 0.03, "all methods but RPBE": {"on_each_member's_sign": {"agree": 2, "disagree": 0}, "on_each_pair's_order": {"agree": 1, "disagree": 0}}, "all methods": {"on_each_member's_sign": {"agree": 2, "disagree": 0}, "on_each_pair's_order": {"agree": 1, "disagree": 0}}, "HSE06-D3(BJ) against r²SCAN+rVV10": {"on_each_member's_sign": {"agree": 2, "disagree": 0}, "on_each_pair's_order": {"agree": 1, "disagree": 0}, "mean_difference": 0.12, "mean_absolute_difference_as_percent_of_the_mean_size": 7.1, "mean_absolute_difference_in_changes_between_members_as_percent_of_their_mean_size": 7.2}, "rev-vdW-DF2 against r²SCAN+rVV10": {"on_each_member's_sign": {"agree": 2, "disagree": 0}, "on_each_pair's_order": {"agree": 1, "disagree": 0}, "mean_difference": -0.045, "mean_absolute_difference_as_percent_of_the_mean_size": 5.7, "mean_absolute_difference_in_changes_between_members_as_percent_of_their_mean_size": 7.6}, "ωB97M-V against r²SCAN+rVV10": {"on_each_member's_sign": {"agree": 2, "disagree": 0}, "on_each_pair's_order": {"agree": 1, "disagree": 0}, "mean_difference": 0.165, "mean_absolute_difference_as_percent_of_the_mean_size": 9.8, "mean_absolute_difference_in_changes_between_members_as_percent_of_their_mean_size": 10.8}, "RPBE against r²SCAN+rVV10": {"on_each_member's_sign": {"agree": 2, "disagree": 0}, "on_each_pair's_order": {"agree": 1, "disagree": 0}, "mean_difference": -0.065, "mean_absolute_difference_as_percent_of_the_mean_size": 7.4, "mean_absolute_difference_in_changes_between_members_as_percent_of_their_mean_size": 10.0}}}, {"quantity": "the largest rise on the whole way from the reactants to the products, any desorption included, in eV", "methods_and_checks": ["Plane-wave PAW DFT on slabs in the DFT code, with no zero-point terms. A learned potential proposed the structures, r²SCAN+rVV10 converged them, and any other method is a single point on those. This sort of step hasn't been checked against measurements. Where 17 of our saddles' energies from the gas were set against experiments, mostly for small molecules on silicon and metals, r²SCAN+rVV10 was off by 0.38 eV on average (70% of their mean size), and too low in 16. On the same structures the error was 0.30 eV (55%) in rev-vdW-DF2, 0.28 eV (51%) in RPBE. RPBE has no dispersion term, so can put a state that dispersion binds, as it does a large adsorbed molecule, far too high. The methods' agreement is therefore also counted without it."], "members": [{"member": "(000-1), at a surface N atom, with one top atom in four uncovered", "note": "Its own record lists a doubt.", "r²SCAN+rVV10": 2.93, "HSE06-D3(BJ)": 3.14, "rev-vdW-DF2": 2.79, "RPBE": 2.74, "ωB97M-V": 3.23}, {"member": "(0001), at a surface Ga atom, with one top atom in four uncovered", "note": "Its own record lists a doubt.", "r²SCAN+rVV10": 0.43, "HSE06-D3(BJ)": 0.46, "rev-vdW-DF2": 0.48, "RPBE": 0.49, "ωB97M-V": 0.46}], "agreement": {"margin": 0.03, "all methods but RPBE": {"on_each_member's_sign": {"agree": 2, "disagree": 0}, "on_each_pair's_order": {"agree": 1, "disagree": 0}}, "all methods": {"on_each_member's_sign": {"agree": 2, "disagree": 0}, "on_each_pair's_order": {"agree": 1, "disagree": 0}}, "HSE06-D3(BJ) against r²SCAN+rVV10": {"on_each_member's_sign": {"agree": 2, "disagree": 0}, "on_each_pair's_order": {"agree": 1, "disagree": 0}, "mean_difference": 0.12, "mean_absolute_difference_as_percent_of_the_mean_size": 7.1, "mean_absolute_difference_in_changes_between_members_as_percent_of_their_mean_size": 7.2}, "rev-vdW-DF2 against r²SCAN+rVV10": {"on_each_member's_sign": {"agree": 2, "disagree": 0}, "on_each_pair's_order": {"agree": 1, "disagree": 0}, "mean_difference": -0.045, "mean_absolute_difference_as_percent_of_the_mean_size": 5.7, "mean_absolute_difference_in_changes_between_members_as_percent_of_their_mean_size": 7.6}, "ωB97M-V against r²SCAN+rVV10": {"on_each_member's_sign": {"agree": 2, "disagree": 0}, "on_each_pair's_order": {"agree": 1, "disagree": 0}, "mean_difference": 0.165, "mean_absolute_difference_as_percent_of_the_mean_size": 9.8, "mean_absolute_difference_in_changes_between_members_as_percent_of_their_mean_size": 10.8}, "RPBE against r²SCAN+rVV10": {"on_each_member's_sign": {"agree": 2, "disagree": 0}, "on_each_pair's_order": {"agree": 1, "disagree": 0}, "mean_difference": -0.065, "mean_absolute_difference_as_percent_of_the_mean_size": 7.4, "mean_absolute_difference_in_changes_between_members_as_percent_of_their_mean_size": 10.0}}}, {"quantity": "the saddle's energy from the gas, in eV", "methods_and_checks": ["Plane-wave PAW DFT on slabs in the DFT code, with no zero-point terms. A learned potential proposed the structures, r²SCAN+rVV10 converged them, and any other method is a single point on those. This sort of step hasn't been checked against measurements. Where 17 of our saddles' energies from the gas were set against experiments, mostly for small molecules on silicon and metals, r²SCAN+rVV10 was off by 0.38 eV on average (70% of their mean size), and too low in 16. On the same structures the error was 0.30 eV (55%) in rev-vdW-DF2, 0.28 eV (51%) in RPBE. RPBE has no dispersion term, so can put a state that dispersion binds, as it does a large adsorbed molecule, far too high. The methods' agreement is therefore also counted without it."], "members": [{"member": "(000-1), at a surface N atom, with one top atom in four uncovered", "note": "Its own record lists a doubt.", "r²SCAN+rVV10": 0.1, "HSE06-D3(BJ)": 0.17, "rev-vdW-DF2": 0.21, "RPBE": 0.74, "ωB97M-V": 0.51}, {"member": "(0001), at a surface Ga atom, with one top atom in four uncovered", "note": "Its own record lists a doubt.", "r²SCAN+rVV10": -1.45, "HSE06-D3(BJ)": -1.52, "rev-vdW-DF2": -1.26, "RPBE": -0.75, "ωB97M-V": -1.15}], "agreement": {"margin": 0.03, "all methods but RPBE": {"on_each_member's_sign": {"agree": 2, "disagree": 0}, "on_each_pair's_order": {"agree": 1, "disagree": 0}}, "all methods": {"on_each_member's_sign": {"agree": 2, "disagree": 0}, "on_each_pair's_order": {"agree": 1, "disagree": 0}}, "HSE06-D3(BJ) against r²SCAN+rVV10": {"on_each_member's_sign": {"agree": 2, "disagree": 0}, "on_each_pair's_order": {"agree": 1, "disagree": 0}, "mean_difference": 0.0, "mean_absolute_difference_as_percent_of_the_mean_size": 9.0, "mean_absolute_difference_in_changes_between_members_as_percent_of_their_mean_size": 9.0}, "rev-vdW-DF2 against r²SCAN+rVV10": {"on_each_member's_sign": {"agree": 2, "disagree": 0}, "on_each_pair's_order": {"agree": 1, "disagree": 0}, "mean_difference": 0.15, "mean_absolute_difference_as_percent_of_the_mean_size": 19.4, "mean_absolute_difference_in_changes_between_members_as_percent_of_their_mean_size": 5.2}, "ωB97M-V against r²SCAN+rVV10": {"on_each_member's_sign": {"agree": 2, "disagree": 0}, "on_each_pair's_order": {"agree": 1, "disagree": 0}, "mean_difference": 0.355, "mean_absolute_difference_as_percent_of_the_mean_size": 45.8, "mean_absolute_difference_in_changes_between_members_as_percent_of_their_mean_size": 7.1}, "RPBE against r²SCAN+rVV10": {"on_each_member's_sign": {"agree": 2, "disagree": 0}, "on_each_pair's_order": {"agree": 1, "disagree": 0}, "mean_difference": 0.67, "mean_absolute_difference_as_percent_of_the_mean_size": 86.5, "mean_absolute_difference_in_changes_between_members_as_percent_of_their_mean_size": 3.9}}}, {"quantity": "the adsorption energy, in eV", "methods_and_checks": ["Plane-wave PAW DFT on slabs in the DFT code, with no zero-point terms. A learned potential proposed the structures, r²SCAN+rVV10 converged them, and any other method is a single point on those. This sort of step hasn't been checked against measurements. Where 17 of our saddles' energies from the gas were set against experiments, mostly for small molecules on silicon and metals, r²SCAN+rVV10 was off by 0.38 eV on average (70% of their mean size), and too low in 16. On the same structures the error was 0.30 eV (55%) in rev-vdW-DF2, 0.28 eV (51%) in RPBE. RPBE has no dispersion term, so can put a state that dispersion binds, as it does a large adsorbed molecule, far too high. The methods' agreement is therefore also counted without it."], "members": [{"member": "(000-1), at a surface N atom, with one top atom in four uncovered", "note": "Its own record lists a doubt.", "r²SCAN+rVV10": -2.83, "HSE06-D3(BJ)": -2.97, "rev-vdW-DF2": -2.59, "RPBE": -2.0, "ωB97M-V": -2.72}, {"member": "(0001), at a surface Ga atom, with one top atom in four uncovered", "note": "Its own record lists a doubt.", "r²SCAN+rVV10": -1.88, "HSE06-D3(BJ)": -1.98, "rev-vdW-DF2": -1.74, "RPBE": -1.23, "ωB97M-V": -1.61}], "agreement": {"margin": 0.03, "all methods but RPBE": {"on_each_member's_sign": {"agree": 2, "disagree": 0}, "on_each_pair's_order": {"agree": 1, "disagree": 0}}, "all methods": {"on_each_member's_sign": {"agree": 2, "disagree": 0}, "on_each_pair's_order": {"agree": 1, "disagree": 0}}, "HSE06-D3(BJ) against r²SCAN+rVV10": {"on_each_member's_sign": {"agree": 2, "disagree": 0}, "on_each_pair's_order": {"agree": 1, "disagree": 0}, "mean_difference": -0.12, "mean_absolute_difference_as_percent_of_the_mean_size": 5.1, "mean_absolute_difference_in_changes_between_members_as_percent_of_their_mean_size": 4.2}, "rev-vdW-DF2 against r²SCAN+rVV10": {"on_each_member's_sign": {"agree": 2, "disagree": 0}, "on_each_pair's_order": {"agree": 1, "disagree": 0}, "mean_difference": 0.19, "mean_absolute_difference_as_percent_of_the_mean_size": 8.1, "mean_absolute_difference_in_changes_between_members_as_percent_of_their_mean_size": 10.5}, "ωB97M-V against r²SCAN+rVV10": {"on_each_member's_sign": {"agree": 2, "disagree": 0}, "on_each_pair's_order": {"agree": 1, "disagree": 0}, "mean_difference": 0.19, "mean_absolute_difference_as_percent_of_the_mean_size": 8.1, "mean_absolute_difference_in_changes_between_members_as_percent_of_their_mean_size": 16.8}, "RPBE against r²SCAN+rVV10": {"on_each_member's_sign": {"agree": 2, "disagree": 0}, "on_each_pair's_order": {"agree": 1, "disagree": 0}, "mean_difference": 0.74, "mean_absolute_difference_as_percent_of_the_mean_size": 31.4, "mean_absolute_difference_in_changes_between_members_as_percent_of_their_mean_size": 18.9}}}, {"quantity": "the reaction energy, in eV", "methods_and_checks": ["Plane-wave PAW DFT on slabs in the DFT code, with no zero-point terms. A learned potential proposed the structures, r²SCAN+rVV10 converged them, and any other method is a single point on those. This sort of step hasn't been checked against measurements. Where 17 of our saddles' energies from the gas were set against experiments, mostly for small molecules on silicon and metals, r²SCAN+rVV10 was off by 0.38 eV on average (70% of their mean size), and too low in 16. On the same structures the error was 0.30 eV (55%) in rev-vdW-DF2, 0.28 eV (51%) in RPBE. RPBE has no dispersion term, so can put a state that dispersion binds, as it does a large adsorbed molecule, far too high. The methods' agreement is therefore also counted without it."], "members": [{"member": "(000-1), at a surface N atom, with one top atom in four uncovered", "note": "Its own record lists a doubt.", "r²SCAN+rVV10": -3.25, "HSE06-D3(BJ)": -3.25, "rev-vdW-DF2": -2.95, "RPBE": -2.41, "ωB97M-V": -3.04}, {"member": "(0001), at a surface Ga atom, with one top atom in four uncovered", "note": "Its own record lists a doubt.", "r²SCAN+rVV10": -2.98, "HSE06-D3(BJ)": -3.05, "rev-vdW-DF2": -2.72, "RPBE": -2.26, "ωB97M-V": -2.72}], "agreement": {"margin": 0.03, "all methods but RPBE": {"on_each_member's_sign": {"agree": 2, "disagree": 0}, "on_each_pair's_order": {"agree": 1, "disagree": 0}}, "all methods": {"on_each_member's_sign": {"agree": 2, "disagree": 0}, "on_each_pair's_order": {"agree": 1, "disagree": 0}}, "HSE06-D3(BJ) against r²SCAN+rVV10": {"on_each_member's_sign": {"agree": 2, "disagree": 0}, "on_each_pair's_order": {"agree": 1, "disagree": 0}, "mean_difference": -0.035, "mean_absolute_difference_as_percent_of_the_mean_size": 1.1, "mean_absolute_difference_in_changes_between_members_as_percent_of_their_mean_size": 25.9}, "rev-vdW-DF2 against r²SCAN+rVV10": {"on_each_member's_sign": {"agree": 2, "disagree": 0}, "on_each_pair's_order": {"agree": 1, "disagree": 0}, "mean_difference": 0.28, "mean_absolute_difference_as_percent_of_the_mean_size": 9.0, "mean_absolute_difference_in_changes_between_members_as_percent_of_their_mean_size": 14.8}, "ωB97M-V against r²SCAN+rVV10": {"on_each_member's_sign": {"agree": 2, "disagree": 0}, "on_each_pair's_order": {"agree": 1, "disagree": 0}, "mean_difference": 0.235, "mean_absolute_difference_as_percent_of_the_mean_size": 7.5, "mean_absolute_difference_in_changes_between_members_as_percent_of_their_mean_size": 18.5}, "RPBE against r²SCAN+rVV10": {"on_each_member's_sign": {"agree": 2, "disagree": 0}, "on_each_pair's_order": {"agree": 1, "disagree": 0}, "mean_difference": 0.78, "mean_absolute_difference_as_percent_of_the_mean_size": 25.0, "mean_absolute_difference_in_changes_between_members_as_percent_of_their_mean_size": 44.4}}}]}